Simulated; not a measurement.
{"formula": "SrZnF4", "space_group": "P2_1/c", "property": "band gap", "method": {"name": "HSE06, without phonons or spin–orbit coupling, but for the values that name the coupling", "program": "dft"}, "notes": ["Coordinates of k are in the reciprocal axes of the conventional cell."], "structure": {"cell": {"a": 7.609, "b": 5.563, "c": 7.981, "beta": 100.82}, "sites": [["Sr", "4e", 0.1692, 0.2307, 0.406], ["Zn", "4e", 0.3352, 0.7255, 0.1999], ["F", "4e", 0.11, 0.5076, 0.1624], ["F", "4e", 0.1568, 0.5081, 0.6364], ["F", "4e", 0.3285, 0.6637, 0.9452], ["F", "4e", 0.4357, 0.101, 0.789]], "relaxed_in": "r²SCAN", "starting_structure": "a calculated one from the Alexandria database"}, "values": {"band_gap_eV": 6.96, "gap_type": "indirect, but nearly direct", "valence_top_at": "zone-boundary point k = (0.5, 0, 0)", "conduction_bottom_at": "Γ", "least_direct_gap_eV": 6.97, "least_direct_gap_at": "Γ", "band_gap_with_spin_orbit_eV": 6.96}, "ground_state": {"method": "r²SCAN", "program": "dft", "energy_above_hull_meV_per_atom": 16, "band_gap_eV": 5.23, "magnetic_order": "none"}, "notes_on_the_results": {"notes": ["Spin–orbit coupling doesn't change the gap in r²SCAN on this structure, and so is taken not to change HSE06's."], "on_the_method": {"known_error": "In our tests on 19 halides to which it gave over 6 eV, HSE06 was 2 eV narrower than the measured gap on average."}}, "run_times": {"this_property": ["HSE06 single point with band energies (24 atoms, 18 k-points, bands at 7 k-points): 30 s on 16 vCPUs (Intel Xeon).", "r²SCAN+SOC single point with band energies (24 atoms, 32 k-points, with a search for the band edges over many further k-points): 31 s on 16 vCPUs (Intel Xeon).", "Together these used 16 vCPU-minutes.", "Of these, the runs added for a study of the band edges with spin–orbit coupling (methods run: r²SCAN+SOC) used 8.3 vCPU-minutes.", "A calculation may also rest on runs that weren't added for it."]}}